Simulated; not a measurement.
{"formula": "HfCoBC", "space_group": "P4/nmm", "property": "magnetic ordering temperature, exchange couplings and magnons", "method": {"name": "r²SCAN linear response, with a classical Monte Carlo", "program": "The DFT code and UppASD 6.0.2"}, "notes": ["The spins are turned slightly, with all the electrons free to relax, and the energy is mapped on E = −Σ J e·e over pairs of unit vectors, so a positive J favours parallel spins.", "The Curie–Weiss temperature is much rougher than an ordering temperature, and can have the wrong sign where couplings compete.", "A coupling's neighbours are the number of such pairs that an atom of its first site has, on average.", "The values leave out spin–orbit coupling.", "The remaining notes are on the crystal's structure and ground state.", "r²SCAN puts the magnetic metals Cr, Fe and Co too low in energy beside many of their compounds, so one that has been made can seem unstable, most of all where that element is among its competing phases."], "caution": "Some of these results are doubtful; see the notes after them.", "values": {"curie_temperature_K": 6.1, "mean_field_temperature_K": 13, "curie_weiss_temperature_K": 13, "model_keeps_the_order": true, "magnon_bandwidth_meV": 95, "mean_spins_with_what_they_induce_μB": {"Co": 0.11}, "chief_couplings": [{"pair": "Co–Co", "distance_Å": 2.36, "neighbours": 4, "J_meV": 0.53}, {"pair": "Co–Co", "distance_Å": 3.34, "neighbours": 4, "J_meV": 0.18}, {"pair": "Co–Co", "distance_Å": 4.72, "neighbours": 4, "J_meV": 0.05}, {"pair": "Co–Co", "distance_Å": 5.28, "neighbours": 8, "J_meV": 0.12}, {"pair": "Co–Co", "distance_Å": 6.67, "neighbours": 4, "J_meV": 0.05}, {"pair": "Co–Co", "distance_Å": 7.08, "neighbours": 4, "J_meV": -0.07}, {"pair": "Co–Co", "distance_Å": 8.12, "neighbours": 8, "J_meV": 0.02}]}, "structure": {"origin_choice": 2, "cell": {"a": 3.336, "c": 7.407}, "sites": [["Hf", "2c", 0.25, 0.25, 0.3406], ["Co", "2a", 0.75, 0.25, 0], ["B", "2c", 0.25, 0.25, 0.8473], ["C", "2c", 0.25, 0.25, 0.6367]], "relaxed_in": "r²SCAN", "starting_structure": "a calculated one from the Alexandria database"}, "ground_state": {"method": "r²SCAN", "program": "dft", "energy_above_hull_meV_per_atom": 58, "magnetic_order": "ferromagnetic", "kind_of_order_is_decided_in_this_method": false}, "notes_on_the_results": {"notes": ["No d or f shell in it has a moment of over 0.25 μB, so the model takes the atoms with the largest moments for its spins. Such moments needn't act as rigid spins, so its temperatures may be far off.", "In this calculation it is a metal.", "All of one atom's couplings add up to: Co +3.36 meV. The model fades them out between 12 and 24 Å, and each sum is of the faded ones, though the chief couplings are given whole.", "In the model this order is stable against every small turn, so no spiral, canting or other order lies lower.", "Moments this small change their size as they turn, which the model leaves out, so the temperatures may be wrong by a factor of two or more.", "The magnons are from linear spin-wave theory without anisotropy, and the stiffness D of ħω = Dq² is 24 meV Å², the geometric mean of three principal values that run from 21 to 30. That is an exchange stiffness A of 0.02 pJ/m. But the long waves depend too much on distant couplings for that to be given as a value. The higher magnons would be broadened by the electrons' spin flips. The model holds these small moments at a fixed size, so its magnons may be far off.", "The response is on a k-mesh of 1,152 points, with a smearing of 0.1 eV.", "A metal's distant couplings converge slowly. In our test on 142 metals of up to 16 atoms, by the force theorem, a k-mesh 1.5 times as fine, with the couplings faded out by 36 Å, changed the mean-field temperature by a median 1%. It changed those stiffnesses and magnon speeds that we would give as values by a median 3%, and one in ten by over 14%, and it reversed the order's stability against small turns in 9 of the metals.", "The remaining notes are on the crystal's structure and ground state.", "The magnetic order is undecided, since the lowest states are too close to rank with confidence. DFT often gives a metal weak moments that the real one lacks, so this one's may not be real."]}, "run_times": {"this_property": ["r²SCAN single point (8 atoms, 192 k-points, spin-polarised, light settings): 7 s on 4 vCPUs (AMD EPYC).", "r²SCAN single point with exchange couplings (8 atoms, 1,152 k-points, spin-polarised): 4.5 min on 8 vCPUs (Intel Xeon).", "UppASD, classical Heisenberg Monte Carlo temperature scan with the model's ground state and spin waves (2 spins and 1,394 couplings per cell, supercells of some thousands of spins): 6.2 min on 2 vCPUs (AMD EPYC).", "Together these used 49 vCPU-minutes."]}}